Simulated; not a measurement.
{"fragment": "cyclo[CH2CH2CH2CH2CH]", "formula": "C5H9", "face": "Mo₃Si(110)", "about": "Part of a network of reactions for the thermal atomic layer deposition of Mo3Si on itself. The slab was cut from the crystal at rev-vdW-DF2's lattice (a = 4.891 Å), and is 6.7 Å thick, with its lowest 44% of atoms held and Si outermost. In rev-vdW-DF2 it had the lowest surface energy of 15 endings of 5 low-index faces that aren't polar, each in its smallest cell, at chemical potentials midway between those of the film's equilibria with its two neighbouring solids. In rev-vdW-DF2's tests of this slab with Cl, CO and an adatom, a finer k-mesh than the energies' moved an energy of adsorption by up to 0.008 eV (0.5%), a wider cell (where the site was the same) by 0.005 eV (0.3%), and more held layers by 0.05 eV (3.1%), where the percentages are of those energies' mean size.", "method": "Plane-wave PAW DFT. rev-vdW-DF2 made the structures and vibrations, from starts that learned potentials proposed, and r²SCAN+rVV10, optB88-vdW and RPBE are single points on those structures. optB88-vdW is close kin to rev-vdW-DF2, so their agreement shows little, and RPBE has no dispersion, so it binds large fragments too weakly. A star marks what is adsorbed. Each fragment is alone in its cell on a clean face, where a film that grows is crowded and rough. Energies are electronic, with no zero-point energy unless they say so. The slab is Mo48Si24, with its lowest 32 atoms held, in a cell of 1.35 nm² by 25 Å, with a dipole correction. Its k-mesh is 2×2 shifted for structures and 3×3 shifted for energies, which are extrapolated from a Gaussian smearing of 0.2 eV. Each energy had a search for lower electronic states. rev-vdW-DF2's also tested for a magnet, and the other methods have spin only where it found one. Free molecules and solids were relaxed in rev-vdW-DF2 too, in cells and meshes of their own, and each method has one cutoff for them and the slab. Atoms count as bonded within 1.22 times the sum of their covalent radii plus 0.1 Å, and hollows of different stacking aren't told apart. Wavenumbers are with the slab held still, so by the reduced mass the stretch of a bond to one of its atoms is too low, by up to about half where that atom is much the lighter.", "search": "The learned potential PET-MAD relaxed 112 starts, which were made by docking it at random sites. It then tried 96 changes to the lowest. Another learned potential relaxed 144 more starts. DFT relaxed 5 of the proposed structures.", "known_errors": ["Against 9 binding energies of H, O and small molecules on Ru, Rh and Ir, derived from measurements, the mean absolute error was 0.33 eV (29% of the mean size) in rev-vdW-DF2, 0.49 (43%) in r²SCAN+rVV10, 0.33 (29%) in optB88-vdW and 0.29 (25%) in RPBE. In rev-vdW-DF2, all of them were too strong. RPBE's error is mostly that of NH₃ and two alkanes, which it binds too weakly or not at all. In rev-vdW-DF2, 7 differences between them of over 0.2 eV (0.61 on average) were 25% off, and 100% had the right sign. So rev-vdW-DF2 missed our pass mark (0.2 eV and 25%, with differences under 50% off and 85% right in sign). Trends between faces are barely tested. No measured case had a halogen, a precursor or a large ligand, or was on Mo or a compound.", "A random 75 early fragments were searched again, about three times as hard and from another seed. In rev-vdW-DF2 that found a state over 0.1 eV lower (3% of a mean formation energy) in 6 of them, by at most 0.8 eV. The larger ones among them had had about 50 to 65 starts on PET-MAD, where later ones have 112."], "formation_energy_eV": {"reaction": "5 CH4(g) → cyclo[CH2CH2CH2CH2CH]* + 5.5 H2(g)", "rev-vdW-DF2": 3.19, "r²SCAN+rVV10": 3.66, "optB88-vdW": 3.16, "RPBE": 4.81, "range": "1.65 eV, 45% of their mean size (0.50 eV without RPBE)", "signs": "agree"}, "in_rev-vdW-DF2": {"bonded": "C to 1 Si", "bonds_to_the_slab_Å": {"C1–Si(s)": [1.95]}, "own_bonds_Å": {"C1–C3": 1.53, "C3–C6": 1.53, "C6–C9": 1.54, "C1–C12": 1.54, "C9–C12": 1.55}, "bader_charge_e": -0.6, "bader_charges_e": {"C1": -0.58, "C3": 0.04, "C6": 0.03, "C9": 0.03, "C12": 0.03}, "work_function_eV": {"clean": 4.7, "with_it": 4.32}, "largest_move_of_a_slab_atom_Å": 0.16, "poses_and_their_eV_above_it_on_the_structures_mesh": [["C to 1 Si", 0.0], ["C to 1 Si", 0.05], ["C to 1 Si", 0.1]], "structure_Å": "C1 0.00 0.00 2.06; H2 0.88 -0.64 2.26; C3 -1.26 -0.46 2.81; H4 -1.72 -1.37 2.40; H5 -1.00 -0.67 3.87; C6 -2.16 0.77 2.73; H7 -3.01 0.76 3.43; H8 -2.64 0.79 1.71; C9 -1.22 1.97 2.89; H10 -1.51 2.80 2.21; H11 -1.26 2.37 3.91; C12 0.21 1.44 2.57; H13 0.82 1.42 3.49; H14 0.75 2.07 1.85; Si(s) -0.30 -0.11 0.14"}, "run_times": ["a search for a fragment's poses with the learned potential PET-MAD (86 atoms): 473 s on 16 vCPUs (Intel Xeon).", "relaxations with a learned potential, and not DFT (86 atoms): 18 s on one shared H100.", "rev-vdW-DF2 relaxation of a slab, 6 runs (72 to 86 atoms): 31 to 354 s each on 16 vCPUs (AMD EPYC, Intel Xeon).", "rev-vdW-DF2 single point on a slab, with a search for lower electronic states, 3 runs (72 to 86 atoms): 15 to 928 s each on 16 vCPUs (AMD EPYC, Intel Xeon).", "r²SCAN+rVV10 single point on a slab, with a search for lower electronic states, 2 runs (72 to 86 atoms): 108 to 204 s each on 16 vCPUs (AMD EPYC).", "optB88-vdW single point on a slab, with a search for lower electronic states, 2 runs (72 to 86 atoms): 43 to 166 s each on 16 vCPUs (AMD EPYC, Intel Xeon).", "RPBE single point on a slab, with a search for lower electronic states, 2 runs (72 to 86 atoms): 35 to 50 s each on 16 vCPUs (AMD EPYC).", "rev-vdW-DF2 force constants of an adsorbate by finite differences in the DFT code, 3 runs (86 atoms): 503 to 698 s each on 16 vCPUs (AMD EPYC, Intel Xeon)."]}